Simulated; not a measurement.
{"formula": "Cs2Cu3ZrF12", "space_group": "R-3m", "property": "surface energy and band edges", "of": {"face": "(0 1 -1 5)", "terminations": ["Cs (out of Cs2Cu2ZrF2), with 2 F at 0.85 Å and Cu at 1.78 Å beneath it as cut", "2 F, with F at 0.86 Å, CsCu2ZrF2 (out of Cs2Cu2ZrF2) at 1.38 Å and F at 1.93 Å beneath it as cut"]}, "method": {"name": "r²SCAN on a slab", "program": "dft"}, "notes": ["The cut isn't flat, but goes round some atoms.", "The cut breaks 19.2 Cs–F (3.14 to 3.60 Å) and 7.9 Cu–F (1.89 to 2.35 Å) bonds per nm², for the two new faces together.", "The slab's two sides differ, so its energy and stress are their means, and any pair of numbers is in the order of the terminations.", "The slab is bare and stoichiometric. A learned potential (PET-OMat) chose its cut.", "The remaining notes are on the crystal's structure and ground state.", "r²SCAN can choose the wrong magnetic order, or give one to a crystal that really has none."], "caution": "Some of these results are doubtful; see the notes after them.", "structure": {"cell": {"a": 7.138, "c": 20.57}, "sites": [["Cs", "6c", 0, 0, 0.396], ["Cu", "9d", 0.5, 0, 0.5], ["Zr", "3a", 0, 0, 0], ["F", "18h", 0.1299, 0.8701, 0.18], ["F", "18h", 0.1357, 0.8643, 0.9457]], "relaxed_in": "r²SCAN", "starting_structure": "a measured one from the Crystallography Open Database", "slab": {"atoms": 90, "thickness_A": 17.1, "surface_cell": {"a": 7.14, "b": 12.87, "gamma": 106.1}}}, "values": {"mean_surface_energy_J_per_m2": null, "ionisation_energy_eV": null, "electron_affinity_eV": null}, "ground_state": {"method": "r²SCAN", "program": "dft", "energy_above_hull_meV_per_atom": 3, "magnetic_order": "ferrimagnetic", "kind_of_order_is_decided_in_this_method": false}, "notes_on_the_results": {"notes": ["As cut, the slab has an electric field inside, from a polar cut or from charge that passes between its sides, and it wasn't relaxed. Another termination of this face needn't have one. Such a field tilts a slab's levels, and makes its energy depend on its thickness. So its figures are unreliable, and none is given as a value.", "The remaining notes are on the crystal's structure and ground state.", "The magnetic order is undecided, since the lowest states are too close to rank with confidence.", "The gap depends on the order: in r²SCAN and on the same k-points, another state, with opposed spins and no net moment, has a gap that is 0.17 eV wider.", "A non-collinear magnetic order, of which none was calculated, is likely to be lower.", "In its magnetic order, a distortion shifts atoms by up to 0.02 Å, which is averaged out in the structure that is given.", "Without a U, the gap in r²SCAN of a compound with moments on an open d shell can be several times too narrow."], "on_the_method": {"known_error": "None applies, since it gives no value."}}, "run_times": {"this_property": ["The learned potential PET-OMat, first guess at the structure, which DFT may not use (18 atoms): 12 s on 4 vCPUs (Intel Xeon).", "The learned potential PET-OMat, screening and relaxations of candidate slabs, 3 runs (at most 96 atoms): from 2.3 min (1 face) to 8.6 min (12 faces) on 16 vCPUs, summing to 13 min.", "r²SCAN single point, 13 runs (spin-polarised): from 26 s (18 atoms, 66 k-points) to 27 min (90 atoms, 40 k-points, cell with vacuum) on 16 vCPUs (Intel Xeon), summing to 79 min.", "r²SCAN single point, 2 runs (18 atoms, spin-polarised): 52 s (36 k-points) and 58 s (48 k-points) on 4 vCPUs (Intel Xeon).", "r²SCAN single point (144 atoms, 32 k-points, spin-polarised, cell with vacuum): 33 min on 32 vCPUs (Intel Xeon).", "r²SCAN relaxation in a fixed cell, 2 runs (spin-polarised, cell with vacuum, 5 steps): 1.7 min (36 atoms, 9 k-points) and 2.5 min (54 atoms, 16 k-points) on 16 vCPUs (Intel Xeon).", "r²SCAN single point with band energies (54 atoms, 16 k-points, bands at 13 k-points, spin-polarised, cell with vacuum): 3.4 min on 16 vCPUs (Intel Xeon).", "r²SCAN single point with band energies (18 atoms, 3×3×3 k-mesh, bands at 1 k-point, spin-polarised): 34 s on 4 vCPUs (Intel Xeon).", "HSE06 single point with band energies (18 atoms, 3×3×3 k-mesh, bands at 3 k-points, spin-polarised): 95 s on 16 vCPUs (Intel Xeon).", "HSE06 single point (36 atoms, 9 k-points, spin-polarised, cell with vacuum): 3.8 min on 16 vCPUs (Intel Xeon).", "Together these used 46 vCPU-hours.", "These runs were for 4 cuts of its faces together."]}}